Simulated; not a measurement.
{"formula": "KCoScBr6", "space_group": "C2", "property": "electric field gradients and quadrupole couplings", "method": {"name": "r²SCAN+U+rVV10 (U = 2.3 eV on Co)", "program": "dft", "known_error": "In our tests on 74 crystals, none a known magnet or with a U, 83 quadrupole couplings lay typically 10% from the measured ones, but small ones can be far off, and in four salts with nearly degenerate d orbitals Fe's Mössbauer splittings were mostly 1.6 to 3 times too large."}, "notes": ["The gradients are for atoms at rest. Vzz is the tensor's principal value of largest size. A coupling is the size of eQVzz/h, for the isotope's tabulated quadrupole moment Q (Stone, IAEA, INDC(NDS)-0833, 2021). A site's number counts its element's sites in the structure's order.", "The gradients are those of the magnetic state, whose order, uneven filling of the orbitals or slight distortion can give a site a gradient or an asymmetry that the structure's symmetry forbids. Where it makes a site's atoms differ, the largest is given. An NQR line leaves out the hyperfine field of that order, which would split it.", "The remaining notes are on the crystal's structure and ground state.", "The crystal's structure is within 0.1 Å of space group P312.", "In our tests on five chlorides and bromides, the gap in r²SCAN with a U was up to 1.5 eV too narrow.", "r²SCAN+U+rVV10 can choose the wrong magnetic order, or give one to a crystal that really has none.", "With a U, an order of the d orbitals can distort a crystal far more than it really does."], "caution": "Some of these results are doubtful; see the notes after them.", "values": {"sites": {"K": {"Vzz_1e21_V_per_m2": -0.73, "asymmetry": 0.02, "isotope": "39K", "quadrupole_coupling_size_MHz": 1.07, "highest_NQR_line_MHz": 0.533}, "Co": {"Vzz_1e21_V_per_m2": 7.68, "asymmetry": 0.21, "isotope": "59Co", "quadrupole_coupling_size_MHz": 77.9, "highest_NQR_line_MHz": 16.6}, "Sc": {"Vzz_1e21_V_per_m2": 0.045, "asymmetry": 0.84, "isotope": "45Sc", "quadrupole_coupling_size_MHz": 0.241, "highest_NQR_line_MHz": 0.048}, "Br1": {"Vzz_1e21_V_per_m2": -14.2, "asymmetry": 0.39, "Vzz_axis": "at 89° to its shortest bond (to Co)", "isotope": "79Br", "quadrupole_coupling_size_MHz": 106, "highest_NQR_line_MHz": 54.2}, "Br2": {"Vzz_1e21_V_per_m2": -13.7, "asymmetry": 0.38, "Vzz_axis": "at 90° to its shortest bond (to Co)", "isotope": "79Br", "quadrupole_coupling_size_MHz": 103, "highest_NQR_line_MHz": 52.5}, "Br3": {"Vzz_1e21_V_per_m2": -13.9, "asymmetry": 0.41, "Vzz_axis": "at 90° to its shortest bond (to Co)", "isotope": "79Br", "quadrupole_coupling_size_MHz": 104, "highest_NQR_line_MHz": 53.2}}}, "structure": {"cell": {"a": 6.771, "b": 11.768, "c": 7.027, "beta": 90.19}, "sites": [["K", "2a", 0, 0, 0], ["Co", "2b", 0, 0.6665, 0.5], ["Sc", "2b", 0, 0.3336, 0.5], ["Br", "4c", 0.1259, 0.5023, 0.7177], ["Br", "4c", 0.1805, 0.8145, 0.714], ["Br", "4c", 0.1884, 0.1838, 0.7156]], "relaxed_in": "r²SCAN+U+rVV10 (U = 2.3 eV on Co)", "starting_structure": "a calculated one from the Alexandria database"}, "ground_state": {"method": "r²SCAN+U+rVV10", "program": "dft", "energy_above_hull_meV_per_atom": 27, "magnetic_order": "antiferromagnetic", "kind_of_order_is_decided_in_this_method": false}, "notes_on_the_results": {"notes": ["By Löwdin's projections, Br1's p orbital along the axis of Vzz holds 1.92 electrons, and the two across it 1.80 each on average; Br2's p orbital along the axis of Vzz holds 1.92 electrons, and the two across it 1.81 each on average; Br3's p orbital along the axis of Vzz holds 1.92 electrons, and the two across it 1.80 each on average. These counts move charge from anions to cations, so they compare only between sites with like neighbours, and to about 0.03 electron. In our tests an imbalance of under 0.2 electron followed the gradient poorly.", "Where the asymmetry is near 1, Vzz's sign and axis say little.", "The remaining notes are on the crystal's structure and ground state.", "The crystal's relaxation began in space group P312 with 9 atoms in the primitive cell, and didn't keep that symmetry.", "The magnetic order is undecided, since the lowest states are too close to rank with confidence.", "The gap depends on the order: in r²SCAN+U+rVV10 and on the same k-points, another state, with a net moment of 3.0 μB per formula unit, has a gap that is 0.07 eV narrower.", "The electrons with a U may settle in several states, and this is the lowest that a search found in this cell."]}, "run_times": {"this_property": ["r²SCAN+U+rVV10 single point with electric field gradients (18 atoms, 90 k-points, spin-polarised): 62 s on 16 vCPUs (Intel Xeon).", "r²SCAN+U+rVV10 single point (18 atoms, 90 k-points, spin-polarised): 2.7 min on 16 vCPUs (Intel Xeon).", "Together these used 60 vCPU-minutes."]}}